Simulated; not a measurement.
{"formula": "C13H14N2O6", "space_group": "P1", "property": "relaxed structure and formation energy", "method": {"name": "r²SCAN+rVV10", "program": "dft", "known_error": "On molecular and organic crystals with hydrogen in our tests, none with a Hubbard U, it put 14 formation energies 0.1 eV per atom below their measured enthalpies, and made volumes 5% too small, on average. Its competing phases and elements may have used any of our builds. Put on one zero, their energies agreed within 0.13 meV per atom in nine of ten, but about one magnetic run in fifty ended in another state."}, "notes": ["The hull is built from a list of measured and predicted phases of these elements, in the same method. Most of those were relaxed by a learned potential and then loosely by DFT, which in a few left the potential's cell as it was.", "The formation energy leaves out zero-point energy, which matters with so much hydrogen, and in our tests those of compounds rich in N–H bonds lay 0.06 to 0.19 eV per atom below their measured enthalpies.", "The cohesive energy is relative to free atoms, and not to free molecules.", "An organic compound can lie far above the hull and still keep, since its bonds change only over high barriers.", "The groups are judged by their atoms' distances, and leave out bonds to metals.", "A label such as C1 counts that element's sites, in the structure's order.", "The formation energy is relative to graphite, H₂ molecules, O₂ molecules and N₂ molecules.", "Our list of phases has no other structure of this formula, so none was compared."], "caution": "Some of these results are doubtful; see the notes after them.", "values": {"formation_energy_eV_per_atom": -0.321, "energy_above_hull_meV_per_atom": 278, "cohesive_energy_eV_per_atom": 4.88, "band_gap_eV": 1.74, "gap_is_direct": true, "least_direct_gap_eV": 1.74, "density_g_per_cm3": 1.52, "volume_Å3_per_atom": 9.18, "magnetic_order": "none", "covalent_groups_of_non_metals_per_formula_unit": {"C13H14N2O6": 1}, "dimensions_of_bonding": 0, "is_polar": true, "nearest_neighbours_Å": {"H–O": 0.98, "H–N": 1.03, "C–H": 1.08, "C–O": 1.22, "N–N": 1.29, "C–N": 1.33}, "neighbours": {"C1 and C12": "1 N at 1.33 to 1.39 Å and 2 C at 1.39 to 1.45 Å", "C2, C4, C6 and C7": "1 H at 1.08 Å and 2 C at 1.38 to 1.39 Å (C–C–C 119 to 121°)", "C3 and C11": "1 O at 1.23 to 1.35 Å and 2 C at 1.39 to 1.51 Å", "C5": "3 H at 1.09 Å and 1 O at 1.44 Å", "C8 and C13": "1 H at 1.09 to 1.10 Å, 1 O at 1.41 to 1.45 Å and 2 C at 1.51 to 1.53 Å", "C9": "2 O at 1.22 and 1.36 Å and 1 C at 1.45 Å", "C10": "2 H at 1.09 Å (108° apart), 1 O at 1.42 Å and 1 C at 1.52 Å (O–C–C 111°)", "H1 and H9": "1 O at 0.98 to 0.99 Å, facing 1 O at 1.64 to 1.71 Å (O–H···O 165 to 174°)", "H2, H3, H4, H5, H6, H7, H8, H10, H11, H12 and H14": "1 C at 1.08 to 1.10 Å", "H13": "1 N at 1.03 Å, facing 1 O at 1.90 Å (N–H···O 136°)", "O1 and O3": "2 C at 1.35 to 1.45 Å (111 to 117° apart)", "O2 and O6": "1 H at 0.98 to 0.99 Å and 1 C at 1.41 to 1.42 Å", "O4 and O5": "1 C at 1.22 to 1.23 Å", "N1": "1 N at 1.29 Å and 1 C at 1.33 Å (N–N–C 115°)", "N2": "1 H at 1.03 Å, 1 N at 1.29 Å and 1 C at 1.39 Å (N–N–C 123°)"}, "lowest_mixture_of_other_formulas": [{"formula": "(NH4)2CO3·H2O", "space_group": "Pnma", "share_of_atoms": 0.486, "formation_energy_eV_per_atom": -0.855, "structure_is_from": "OQMD"}, {"formula": "C", "share_of_atoms": 0.343}, {"formula": "H2O", "space_group": "R-3", "share_of_atoms": 0.171, "formation_energy_eV_per_atom": -1.067, "structure_is_from": "the Materials Project"}], "energy_above_that_mixture_meV_per_atom": 278}, "measured": ["Measured at 295 K: a = 5.463 Å, b = 8.194 Å, c = 8.308 Å, α = 95.69°, β = 106.12° and γ = 101.98° (Acta Crystallographica E, 2003; COD 2202930). The relaxed volume is 6.7% smaller. In the measured cell, the relaxed fractional coordinates put every atom but H within 0.17 Å of its measured place, and every H within 0.30 Å. A measured place of H is often rough, above all where it was found with X-rays, which hardly see H and put it too near the atom that it is bonded to.", "Measured: volume 9.85 Å³/atom (295 K, diffraction)."], "structure": {"cell": {"a": 5.457, "b": 8.091, "c": 8.032, "alpha": 96.52, "beta": 107.73, "gamma": 103.75}, "sites": [["C", "1a", 0, 0, 0], ["C", "1a", 0.0169, 0.8429, 0.0499], ["C", "1a", 0.1158, 0.0606, 0.8749], ["C", "1a", 0.1549, 0.7474, 0.9797], ["C", "1a", 0.1723, 0.269, 0.6944], ["C", "1a", 0.2543, 0.9636, 0.8052], ["C", "1a", 0.274, 0.8085, 0.8595], ["C", "1a", 0.4839, 0.4227, 0.2786], ["C", "1a", 0.5248, 0.1671, 0.372], ["C", "1a", 0.5558, 0.6742, 0.5219], ["C", "1a", 0.6236, 0.3386, 0.1722], ["C", "1a", 0.6499, 0.1834, 0.2369], ["C", "1a", 0.6784, 0.5922, 0.4001], ["H", "1a", 0.0638, 0.6221, 0.4767], ["H", "1a", 0.0844, 0.167, 0.5743], ["H", "1a", 0.1016, 0.3815, 0.6687], ["H", "1a", 0.1649, 0.6241, 0.0167], ["H", "1a", 0.3448, 1.0081, 0.7096], ["H", "1a", 0.2977, 0.4425, 0.1953], ["H", "1a", 0.3831, 0.7338, 0.8062], ["H", "1a", 0.3911, 0.303, 0.7374], ["H", "1a", 0.3742, 0.837, 0.415], ["H", "1a", 0.5012, 0.5827, 0.604], ["H", "1a", 0.7062, 0.7911, 0.6102], ["H", "1a", 0.7228, 0.681, 0.3124], ["H", "1a", 0.8477, 0.2125, 0.0127], ["H", "1a", 0.9213, 0.7972, 0.1425], ["O", "1a", 0.0812, 0.2121, 0.8338], ["O", "1a", 0.3215, 0.7138, 0.4202], ["O", "1a", 0.417, 0.3004, 0.3875], ["O", "1a", 0.5034, 0.0578, 0.4632], ["O", "1a", 0.7098, 0.3997, 0.0605], ["O", "1a", 0.91, 0.5559, 0.5048], ["N", "1a", 0.7732, 0.0722, 0.1915], ["N", "1a", 0.8701, 0.1051, 0.0666]], "relaxed_in": "r²SCAN+rVV10", "before_relaxation": {"source": "a measured one from the Crystallography Open Database", "space_group": "P1", "cell": {"a": 5.463, "b": 8.194, "c": 8.308, "alpha": 95.69, "beta": 106.12, "gamma": 101.98}, "sites": [["C", "1a", 0, 0, 0], ["C", "1a", 0.0098, 0.8443, 0.0462], ["C", "1a", 0.1149, 0.056, 0.8799], ["C", "1a", 0.1463, 0.7489, 0.9767], ["C", "1a", 0.1773, 0.2717, 0.7106], ["C", "1a", 0.2503, 0.9596, 0.8113], ["C", "1a", 0.2603, 0.8063, 0.8602], ["C", "1a", 0.4969, 0.4293, 0.2857], ["C", "1a", 0.5241, 0.1688, 0.3676], ["C", "1a", 0.5748, 0.6716, 0.5236], ["C", "1a", 0.6313, 0.3447, 0.1792], ["C", "1a", 0.6449, 0.1858, 0.2342], ["C", "1a", 0.6851, 0.5889, 0.3983], ["H", "1a", 0.0427, 0.5967, 0.4718], ["H", "1a", 0.094, 0.1896, 0.6088], ["H", "1a", 0.1316, 0.3769, 0.6922], ["H", "1a", 0.1599, 0.645, 0.0093], ["H", "1a", 0.333, 0.9978, 0.7333], ["H", "1a", 0.3395, 0.4555, 0.2136], ["H", "1a", 0.3488, 0.739, 0.8126], ["H", "1a", 0.3642, 0.2883, 0.7399], ["H", "1a", 0.381, 0.8193, 0.4298], ["H", "1a", 0.5334, 0.5936, 0.5983], ["H", "1a", 0.7048, 0.7713, 0.5928], ["H", "1a", 0.7339, 0.6701, 0.3268], ["H", "1a", 0.8581, 0.1991, 0.0278], ["H", "1a", 0.926, 0.8044, 0.123], ["O", "1a", 0.0888, 0.2122, 0.8465], ["O", "1a", 0.3447, 0.7182, 0.4351], ["O", "1a", 0.4261, 0.3064, 0.3908], ["O", "1a", 0.4926, 0.059, 0.451], ["O", "1a", 0.7195, 0.4063, 0.0714], ["O", "1a", 0.9134, 0.5424, 0.4916], ["N", "1a", 0.7672, 0.0731, 0.1873], ["N", "1a", 0.87, 0.1071, 0.0675]]}}, "notes_on_the_results": {"notes": ["DFT reaches this structure both by itself and after a learned potential has taken the relaxation's first steps. No distortion of lower symmetry was looked for, except any that an order of spins or orbitals brings, so the crystal may be unstable against one.", "Its volume ends 7% smaller than in the measured structure from which it began. The calculation leaves out thermal and zero-point expansion.", "The strongest bonds, judged by their lengths, form separate C₁₃H₁₄O₆N₂ groups, and the shortest contact between those is H–O at 1.64 Å. Between atoms other than H it is O–O at 2.63 Å.", "No moments survive from a start with parallel spins.", "The band gap is direct, at the zone-boundary point k = (0, 0.5, 0). Here k is in the reciprocal axes of the conventional cell.", "In our tests on crystals of molecules, so narrow a gap in r²SCAN+rVV10 was typically 25 to 40% narrower than HSE06's, which may itself be too narrow."]}, "run_times": {"relaxation_and_ground_state": ["The learned potential PET-MAD, first guess at the structure, which DFT may not use (35 atoms): 48 s on 4 vCPUs (AMD EPYC).", "r²SCAN+rVV10 single point, 2 runs (35 atoms, spin-polarised): 14 s (36 k-points) and 16 s (32 k-points) on 16 vCPUs (AMD EPYC).", "r²SCAN+rVV10 relaxation, 5 runs (35 atoms): from 10 s (40 k-points, 2 steps) to 30 s (36 k-points, 15 steps) on 16 vCPUs (AMD EPYC), summing to 93 s.", "r²SCAN+rVV10 single point with band energies, 2 runs (35 atoms, 40 k-points): 10 s (bands at 38 k-points) and 16 s (bands at 128 k-points) on 16 vCPUs (AMD EPYC).", "Together these used 43 vCPU-minutes."]}}